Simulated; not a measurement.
{"formula": "NaCuPuTeSe2", "space_group": "P2_1/m", "property": "Bader charges", "method": {"name": "r²SCAN+rVV10, with Bader's analysis of the density", "program": "our DFT code", "known_error": "In our tests on over 100 crystals, our DFT code's and VASP's mean charges of an element differed by 0.01 e in the median, and by about 0.3 e at most, in perchlorates, where our DFT code's match a calculation with all the electrons."}, "notes": ["Sites are numbered by element in the order of the structure's list, and are given only where an element's atoms differ by 0.05 e or more.", "A Bader charge is not an oxidation state: in a salt it's usually smaller, and in an alloy it also counts how the atoms share the space.", "Our own script averages the atoms' charges, and gives any maximum of the density on a bond between two like atoms of a non-metal or metalloid to those atoms.", "Electrons between the atoms, as in an electride, count as an atom's unless the density has a maximum there.", "The values leave out spin–orbit coupling.", "The remaining notes are on the crystal's structure and ground state.", "A partly filled 5f shell has several states in r²SCAN, and a calculation can end in one that is up to 0.1 eV per atom above the lowest, with another gap and another ranking of the magnetic orders. In our tests, r²SCAN's volumes for metals with moments on plutonium ran from 6% too small to 10% too large.", "The ground state's moments on plutonium are the spins alone, without the orbital moments that spin–orbit coupling brings. The real moments on plutonium, and their order, may be quite different, and in many such metals they vanish.", "DFT can miss strong correlation in the 5f bands of plutonium, so the real states at the Fermi level may be quite different.", "r²SCAN+rVV10 can give a metal moments that are too large, or that the real one lacks, and can choose the wrong order."], "caution": "The crystal's structure or ground state is in some doubt; see the notes after the results.", "structure": {"cell": {"a": 8.224, "b": 4.068, "c": 9.485, "beta": 103.01}, "sites": [["Na", "2e", 0.184, 0.25, 0.2123], ["Cu", "2e", 0.0776, 0.25, 0.579], ["Pu", "2e", 0.675, 0.25, 0.1587], ["Te", "2e", 0.752, 0.25, 0.4875], ["Se", "2e", 0.0902, 0.25, 0.8452], ["Se", "2e", 0.5719, 0.25, 0.8483]], "relaxed_in": "r²SCAN+rVV10", "starting_structure": "a calculated one from the Open Quantum Materials Database"}, "values": {"mean_charges_e": {"Na": 0.87, "Cu": 0.21, "Pu": 1.74, "Te": -0.59, "Se": -1.11}, "charges_of_unlike_sites_e": {"Se1": -1.09, "Se2": -1.14}, "mean_basin_volumes_Å3": {"Na": 10.0, "Cu": 14.7, "Pu": 20.3, "Te": 40.5, "Se": 34.5}}, "ground_state": {"method": "r²SCAN+rVV10", "program": "our DFT code", "energy_above_hull_meV_per_atom": 50, "magnetic_order": "ferromagnetic", "kind_of_order_is_decided_in_this_method": false}, "notes_on_the_results": {"notes": ["The remaining notes are on the crystal's structure and ground state.", "The magnetic order is undecided, since an order that lay near or below parallel spins in rougher runs has no final run on this structure.", "A distortion to a lower symmetry strains the crystal by up to 0.8% and shifts atoms by up to 0.02 Å, which is averaged out in the structure that is given."]}, "run_times": {"this_property": ["Our DFT code, r²SCAN+rVV10 single point with Bader charges (24 atoms, 150 k-points, spin-polarised): 28 min on 16 vCPUs (Intel Xeon)."]}}